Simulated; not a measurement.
{"formula": "NaTlCo2Cl6", "space_group": "C2/c", "property": "electric field gradients and quadrupole couplings", "method": {"name": "r²SCAN+U+rVV10 (U = 2.3 eV on Co)", "program": "dft", "known_error": "In our tests on 74 crystals, none a known magnet or with a U, 83 quadrupole couplings lay typically 10% from the measured ones, but small ones can be far off, and in four salts with nearly degenerate d orbitals Fe's Mössbauer splittings were mostly 1.6 to 3 times too large."}, "notes": ["The gradients are for atoms at rest. Vzz is the tensor's principal value of largest size. A coupling is the size of eQVzz/h, for the isotope's tabulated quadrupole moment Q (Stone, IAEA, INDC(NDS)-0833, 2021). A site's number counts its element's sites in the structure's order.", "Spin–orbit coupling is left out, which can move the gradients at and beside Tl. In our tests it moved some heavy elements' by next to nothing, and Bi's in Bi₂Se₃ by over half.", "We haven't compared a gradient at Tl with measurement, so the known error doesn't cover it.", "The gradients are those of the magnetic state, whose order, uneven filling of the orbitals or slight distortion can give a site a gradient or an asymmetry that the structure's symmetry forbids. Where it makes a site's atoms differ, the largest is given. An NQR line leaves out the hyperfine field of that order, which would split it.", "The remaining notes are on the crystal's structure and ground state.", "In our tests on five chlorides and bromides, the gap in r²SCAN with a U was up to 1.5 eV too narrow.", "r²SCAN+U+rVV10 can choose the wrong magnetic order, or give one to a crystal that really has none."], "caution": "Some of these results are doubtful; see the notes after them.", "values": {"sites": {"Na": {"Vzz_1e21_V_per_m2": -1.29, "asymmetry": 0.02, "isotope": "23Na", "quadrupole_coupling_size_MHz": 3.24, "highest_NQR_line_MHz": 1.62}, "Tl": {"Vzz_1e21_V_per_m2": 6.94, "asymmetry": 0.5}, "Co": {"Vzz_1e21_V_per_m2": -1.8, "asymmetry": 0.48, "isotope": "59Co", "quadrupole_coupling_size_MHz": 18.3, "highest_NQR_line_MHz": 3.83}, "Cl1": {"Vzz_1e21_V_per_m2": 10.6, "asymmetry": 0.33, "Vzz_axis": "towards a neighbouring Co", "isotope": "35Cl", "quadrupole_coupling_size_MHz": 20.9, "highest_NQR_line_MHz": 10.6}, "Cl2": {"Vzz_1e21_V_per_m2": 8.67, "asymmetry": 0.12, "Vzz_axis": "towards a neighbouring Co", "isotope": "35Cl", "quadrupole_coupling_size_MHz": 17.1, "highest_NQR_line_MHz": 8.59}, "Cl3": {"Vzz_1e21_V_per_m2": -8.19, "asymmetry": 0.92, "Vzz_axis": "at 85° to its shortest bond (to Co)", "isotope": "35Cl", "quadrupole_coupling_size_MHz": 16.2, "highest_NQR_line_MHz": 9.15}}}, "structure": {"cell": {"a": 13.844, "b": 12.816, "c": 6.227, "beta": 102.02}, "sites": [["Na", "4e", 0, 0.2025, 0.25], ["Tl", "4e", 0, 0.6012, 0.25], ["Co", "8f", 0.221, 0.0801, 0.5927], ["Cl", "8f", 0.1083, 0.1917, 0.6653], ["Cl", "8f", 0.1213, 0.3854, 0.2422], ["Cl", "8f", 0.1915, 0.0852, 0.2131]], "relaxed_in": "r²SCAN+U+rVV10 (U = 2.3 eV on Co)", "starting_structure": "a calculated one from the Alexandria database"}, "ground_state": {"method": "r²SCAN+U+rVV10", "program": "dft", "energy_above_hull_meV_per_atom": 88, "magnetic_order": "antiferromagnetic"}, "notes_on_the_results": {"notes": ["By Löwdin's projections, Cl1's p orbital along the axis of Vzz holds 1.75 electrons, and the two across it 1.94 each on average; Cl2's p orbital along the axis of Vzz holds 1.78 electrons, and the two across it 1.90 each on average; Cl3's p orbital along the axis of Vzz holds 1.95 electrons, and the two across it 1.83 each on average. These counts move charge from anions to cations, so they compare only between sites with like neighbours, and to about 0.03 electron. In our tests an imbalance of under 0.2 electron followed the gradient poorly.", "Where the asymmetry is near 1, Vzz's sign and axis say little.", "The remaining notes are on the crystal's structure and ground state.", "The crystal's relaxation moved far from the starting structure.", "The electrons with a U may settle in several states, and this is the lowest that a search found in this cell."]}, "run_times": {"this_property": ["r²SCAN+U+rVV10 single point with electric field gradients (20 atoms, 75 k-points, spin-polarised): 90 s on 16 vCPUs (Intel Xeon).", "r²SCAN+U+rVV10 single point (20 atoms, 75 k-points, spin-polarised): 2.1 min on 16 vCPUs (Intel Xeon).", "Together these used 58 vCPU-minutes."]}}